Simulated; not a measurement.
{"material": "LaGe on N-terminated diamond(110)", "family": "contacts to diamond", "design": {"semiconductor": "diamond", "face": "(110)", "contact": "LaGe", "termination": "N"}, "name": "LaGe on N-terminated diamond(110)", "semiconductor": "diamond", "semiconductor_face": "(110)", "contact": "LaGe", "contact_structure": "relaxed from COD 7222537", "contact_space_group": "Cmcm", "spin": "none, so any magnetic order is left out", "terminating_element": "N", "segregated_element": null, "method": "Periodic cells of alternating semiconductor and contact, each with two interfaces and its own orientation of the contact, which takes the strain. The learned potential PET-MAD chose each cell's endings and arrangement. Our DFT code then relaxed all but the semiconductor's middle in r²SCAN (PAW, 480 eV). A barrier joins r²SCAN's Fermi level to the bulk's HSE06 band edges through the electrostatic potential in that middle, with spin–orbit coupling in the valence edge. It and the interface energy are means of the cell's two interfaces. The interface energy is against the bulk semiconductor and the strained contact, whose strain energy is the learned potential's, at the chemical potentials given, which are in the middle of any range that is left free, and against the pure element for any added atoms. That with no reservoir has each cell at the potentials that favour it least, of those that the two crystals allow. A relaxation has settled once its forces are under 0.12 eV/Å and the next step promises under 0.03 eV, or once they are under 0.35 eV/Å and two steps have gained under 0.03 eV.", "check_against_measurements": {"summary": "This method failed its comparison with measurements on such contacts. Against published hole barriers of 38 contacts on bare or terminated diamond, it was 0.62 eV off (root mean square), and 0.31 eV too high on average. The difference between two contacts or terminations was 0.66 eV off, which ties with the 0.67 eV of predicting none. Compounds and interface energies are unchecked. That comparison came before terminated faces were made to keep their order, and a rerun of most of those cases was no better. The calculated gap is 5.30 eV, against a measured 5.47 (as quoted by Baumann and Nemanich, Journal of Applied Physics 83, 2072, 1998). So these values are this method's, and aren't known to be a real contact's.", "properties": {}}, "notes": ["with one cell, the barrier is that of the arrangement found, and another search could give a different one", "every interface is clean and at 0 K; the search lets the outer 3 to 4 Å of each crystal mix, which for a reactive metal can take up most or all of the contact, as that may be only 11 Å thick", "the search is short and can miss the lowest arrangement, and the barriers have no image lowering or band bending", "the k-mesh is shifted to leave out the zone's centre, so states at a band's very edge aren't sampled; a negative barrier means that the Fermi level lies in the band, and its size is rough", "VASP supplied the band edges' small steps from the k-mesh to the true extrema, and the spin–orbit shift", "each face has one terminating atom for each of its outer atoms, and the search favoured arrangements that keep that layer on it under the contact"], "electron_barrier_eV": 2.75, "hole_barrier_eV": 2.54, "hse06_band_gap_eV": 5.3, "interface_energy_J_per_m2": 4.34, "interface_energy_with_no_reservoir_J_per_m2": 4.77, "values_are": "means over the cells", "cells_without_a_result": 0, "barrier_standard_error_eV": 0.17, "barrier_standard_error_is": "from the 0.17 eV by which such a contact's cells usually scatter", "chemical_potentials_against_the_elements_eV": {"C": 0.0, "La": -0.95, "Ge": -0.95}, "cells": [{"contact_face": "(110)", "contact_strains_percent": [5.1, 3.4], "area_angstrom2": 53.8, "formula": "C192Ge12La15N24", "electron_barrier_eV": 2.75, "hole_barrier_eV": 2.54, "interface_energy_J_per_m2": 4.34, "rough_electron_barriers_at_the_semiconductors_upper_and_lower_faces_from_the_field_in_its_middle_eV": [2.89, 2.61], "k_mesh": [4, 4, 1], "largest_force_eV_per_angstrom": 0.287, "relaxation_settled": true, "thickest_mixed_layer_angstrom": 0.0, "contact_atoms": 27, "contact_atoms_over_3.6_angstrom_from_the_semiconductors": 20, "structure_from_the_learned_potential": {"lattice_angstrom": [[0.0, 7.121, 0.0], [-7.553, 0.0, 0.0], [0.846, 1.176, 37.412]], "species": ["Ge", "Ge", "Ge", "Ge", "La", "La", "La", "N", "N", "N", "N", "N", "N", "N", "N", "N", "N", "N", "N", "C", "C", "C", "C", "C", "C", "C", "C", "C", "C", "C", "C", "C", "C", "C", "C", "C", "C", "C", "C", "C", "C", "C", "C", "C", "C", "C", "C", "C", "C", "C", "C", "C", "C", "C", "C", "C", "C", "C", "C", "C", "C", "C", "C", "C", "C", "C", "C", "C", "C", "C", "C", "C", "C", "C", "C", "C", "C", "C", "C", "C", "C", "C", "C", "C", "C", "C", "C", "C", "C", "C", "C", "C", "C", "C", "C", "C", "C", "C", "C", "C", "C", "C", "C", "C", "C", "C", "C", "C", "C", "C", "C", "C", "C", "C", "C", "C", "C", "C", "C", "C", "C", "C", "C", "C", "C", "C", "C", "C", "C", "C", "C", "C", "C", "C", "C", "C", "C", "C", "C", "C", "C", "C", "C", "C", "C", "C", "C", "C", "C", "C", "C", "C", "C", "C", "C", "C", "C", "C", "C", "C", "C", "C", "C", "C", "C", "C", "C", "C", "C", "C", "C", "C", "C", "C", "C", "C", "C", "C", "C", "C", "C", "C", "C", "C", "C", "C", "C", "C", "C", "C", "C", "C", "C", "C", "C", "C", "C", "C", "C", "C", "C", "C", "C", "C", "C", "C", "C", "C", "C", "C", "C", "N", "N", "N", "N", "N", "N", "N", "N", "N", "N", "N", "N", "La", "La", "La", "La", "Ge", "Ge", "Ge", "Ge", "La", "La", "La", "La", "Ge", "Ge", "Ge", "Ge", "La", "La", "La", "La"], "cartesian_positions_angstrom": [[-1.744, 4.694, -14.857], [-1.575, 0.139, -14.831], [-5.882, 1.035, -14.101], [-5.828, 3.56, -14.042], [-3.686, 6.198, -12.714], [-0.854, 2.467, -12.65], [-7.385, 5.674, -12.535], [-1.645, 4.76, -10.849], [-5.319, 6.916, -10.718], [-2.587, 3.709, -10.709], [-7.231, 3.368, -10.698], [-3.517, 1.0, -10.67], [-1.012, 1.006, -10.684], [-2.8, 7.09, -10.611], [-4.98, 3.554, -10.596], [-3.855, 4.454, -10.602], [-6.229, 4.319, -10.594], [-6.268, 0.792, -10.588], [-7.545, 0.096, -10.576], [-1.36, 5.406, -9.526], [-2.463, 2.727, -9.474], [-3.716, 1.801, -9.458], [-1.171, 1.822, -9.48], [-5.121, 6.2, -9.445], [-7.447, 2.665, -9.444], [-4.994, 2.644, -9.431], [-0.046, 6.222, -9.446], [-3.844, 5.344, -9.403], [-6.234, 1.719, -9.398], [-2.602, 6.281, -9.397], [-6.326, 5.282, -9.403], [-1.274, 4.464, -8.236], [-5.042, 7.106, -8.178], [-7.542, 3.563, -8.193], [-2.507, 3.568, -8.193], [-1.25, 0.904, -8.196], [-3.774, 0.905, -8.188], [-2.535, 0.025, -8.169], [-3.783, 4.451, -8.161], [-7.56, 7.106, -8.168], [-5.023, 3.54, -8.162], [-6.28, 0.866, -8.151], [-6.3, 4.432, -8.151], [-1.254, 5.342, -6.937], [-2.514, 2.67, -6.926], [-3.781, 1.783, -6.923], [-1.254, 1.782, -6.925], [-7.554, 2.67, -6.923], [-2.513, 6.232, -6.919], [-3.776, 5.342, -6.908], [-5.032, 6.225, -6.908], [-7.556, 6.232, -6.913], [-6.295, 5.337, -6.909], [-6.293, 1.773, -6.904], [-5.035, 2.667, -6.909], [-1.261, 4.451, -5.67], [-3.771, 0.896, -5.661], [-2.516, 3.56, -5.665], [-1.262, 0.89, -5.664], [-2.518, -0.003, -5.661], [-3.774, 4.451, -5.655], [-7.554, 3.563, -5.667], [-5.029, 0.002, -5.658], [-6.292, 4.451, -5.653], [-7.557, 0.001, -5.656], [-5.034, 3.558, -5.656], [-6.294, 0.886, -5.654], [-2.518, 6.229, -4.404], [-2.514, 2.669, -4.406], [-1.257, 1.78, -4.406], [-7.552, 6.231, -4.404], [-1.258, 5.343, -4.405], [-3.775, 1.784, -4.402], [-5.034, 6.227, -4.402], [0.001, 2.671, -4.409], [-3.774, 5.34, -4.401], [-5.037, 2.67, -4.4], [-6.295, 1.778, -4.402], [-6.295, 5.34, -4.399], [0.0, 0.0, -3.147], [-1.259, 4.451, -3.147], [0.0, 3.561, -3.147], [-1.259, 0.89, -3.147], [-5.036, 0.0, -3.147], [-6.294, 4.451, -3.147], [-5.036, 3.561, -3.147], [-6.294, 0.89, -3.147], [-2.518, 0.0, -3.147], [-3.777, 4.451, -3.147], [-2.518, 3.561, -3.147], [-3.777, 0.89, -3.147], [-6.294, 1.78, -1.888], [0.0, 6.231, -1.888], [-6.294, 5.341, -1.888], [0.0, 2.67, -1.888], [-3.777, 1.78, -1.888], [-5.036, 6.231, -1.888], [-3.777, 5.341, -1.888], [-5.036, 2.67, -1.888], [-1.259, 1.78, -1.888], [-2.518, 6.231, -1.888], [-1.259, 5.341, -1.888], [-2.518, 2.67, -1.888], [-5.036, 3.561, -0.629], [-6.294, 0.89, -0.629], [-5.036, 0.0, -0.629], [-6.294, 4.451, -0.629], [-2.518, 3.561, -0.629], [-3.777, 0.89, -0.629], [-2.518, 0.0, -0.629], [-3.777, 4.451, -0.629], [0.0, 3.561, -0.629], [-1.259, 0.89, -0.629], [0.0, 0.0, -0.629], [-1.259, 4.451, -0.629], [-3.777, 5.341, 0.629], [-5.036, 2.67, 0.629], [-3.777, 1.78, 0.629], [-5.036, 6.231, 0.629], [-1.259, 5.341, 0.629], [-2.518, 2.67, 0.629], [-1.259, 1.78, 0.629], [-2.518, 6.231, 0.629], [-6.294, 5.341, 0.629], [-7.553, 2.67, 0.629], [-6.294, 1.78, 0.629], [-7.553, 6.231, 0.629], [-2.518, 0.0, 1.888], [-3.777, 4.451, 1.888], [-2.518, 3.561, 1.888], [-3.777, 0.89, 1.888], [0.0, 0.0, 1.888], [-1.259, 4.451, 1.888], [0.0, 3.561, 1.888], [-1.259, 0.89, 1.888], [-5.036, 0.0, 1.888], [-6.294, 4.451, 1.888], [-5.036, 3.561, 1.888], [-6.294, 0.89, 1.888], [-1.259, 1.78, 3.147], [-2.518, 6.231, 3.147], [-1.259, 5.341, 3.147], [-2.518, 2.67, 3.147], [-6.294, 1.78, 3.147], [-7.553, 6.231, 3.147], [-6.294, 5.341, 3.147], [-7.553, 2.67, 3.147], [-3.777, 1.78, 3.147], [-5.036, 6.231, 3.147], [-3.777, 5.341, 3.147], [-5.036, 2.67, 3.147], [-2.518, 0.001, 4.402], [-2.523, 3.564, 4.401], [-7.554, 3.565, 4.405], [-5.037, 3.562, 4.407], [-5.034, 0.003, 4.402], [-1.257, 0.891, 4.403], [0.001, 0.002, 4.403], [-1.261, 4.45, 4.404], [-6.295, 4.452, 4.404], [-3.775, 0.892, 4.404], [-3.781, 4.451, 4.406], [-6.295, 0.891, 4.402], [-2.514, 6.236, 5.659], [-5.036, 2.671, 5.661], [-3.772, 5.345, 5.661], [-2.513, 2.673, 5.658], [-1.26, 5.343, 5.656], [-6.295, 1.784, 5.654], [-6.292, 5.346, 5.66], [-1.254, 1.783, 5.658], [0.002, 2.676, 5.663], [-7.555, 6.232, 5.662], [-3.775, 1.785, 5.662], [-5.03, 6.234, 5.661], [-6.294, 0.894, 6.908], [-1.256, 4.455, 6.913], [-5.031, 3.559, 6.915], [-6.292, 4.456, 6.913], [-1.256, 0.896, 6.911], [-3.774, 4.449, 6.924], [-2.52, 3.559, 6.915], [-2.524, 0.003, 6.913], [-5.035, 7.118, 6.92], [-3.783, 0.888, 6.921], [-7.548, 3.57, 6.925], [0.001, 0.009, 6.919], [-6.28, 1.783, 8.164], [-1.274, 5.35, 8.17], [-1.245, 1.794, 8.164], [-2.535, 2.663, 8.17], [-5.049, 2.656, 8.163], [-5.02, 6.216, 8.173], [-6.312, 5.351, 8.171], [-2.504, 6.224, 8.16], [-3.784, 5.322, 8.203], [-7.549, 6.251, 8.19], [-3.768, 1.758, 8.2], [-0.008, 2.689, 8.194], [-6.193, 0.902, 9.402], [-2.417, 7.104, 9.395], [-1.355, 4.476, 9.41], [-1.186, 0.939, 9.417], [-5.134, 3.531, 9.405], [-4.953, 7.066, 9.441], [-2.6, 3.52, 9.439], [-6.366, 4.494, 9.437], [-7.462, 0.051, 9.468], [-3.87, 4.391, 9.487], [-0.09, 3.623, 9.482], [-3.685, 0.833, 9.487], [-5.999, 1.68, 10.611], [-1.259, 1.904, 10.606], [-2.194, 6.353, 10.604], [-5.354, 2.761, 10.622], [-1.553, 5.264, 10.628], [-2.538, 2.563, 10.627], [-5.014, 6.112, 10.637], [-6.309, 5.442, 10.627], [-4.068, 5.122, 10.754], [-0.308, 2.885, 10.737], [-7.271, 6.409, 10.725], [-3.493, 1.58, 10.749], [-7.374, 1.005, 12.53], [-4.044, 3.371, 12.668], [-3.361, 6.866, 12.692], [-0.302, 4.536, 12.716], [-5.743, 5.888, 14.273], [-5.249, 1.29, 14.501], [-1.757, 2.349, 14.72], [-2.378, 4.869, 15.005], [-0.231, 7.107, 16.033], [-5.336, 3.612, 16.426], [-3.96, 7.05, 16.85], [-1.553, 3.539, 17.658], [-6.538, 5.644, 18.488], [-6.514, 1.474, 18.5], [-4.003, 2.102, 19.112], [-4.007, 4.974, 19.16], [-1.463, 7.134, 19.861], [-6.559, 3.555, 20.789], [-5.255, 7.086, 21.191], [-2.817, 3.56, 21.7]]}, "structure_relaxed_in_r2scan": {"lattice_angstrom": [[0.0, 7.121, 0.0], [-7.553, 0.0, 0.0], [0.947, 1.057, 37.75]], "species": ["Ge", "Ge", "Ge", "Ge", "La", "La", "La", "N", "N", "N", "N", "N", "N", "N", "N", "N", "N", "N", "N", "C", "C", "C", "C", "C", "C", "C", "C", "C", "C", "C", "C", "C", "C", "C", "C", "C", "C", "C", "C", "C", "C", "C", "C", "C", "C", "C", "C", "C", "C", "C", "C", "C", "C", "C", "C", "C", "C", "C", "C", "C", "C", "C", "C", "C", "C", "C", "C", "C", "C", "C", "C", "C", "C", "C", "C", "C", "C", "C", "C", "C", "C", "C", "C", "C", "C", "C", "C", "C", "C", "C", "C", "C", "C", "C", "C", "C", "C", "C", "C", "C", "C", "C", "C", "C", "C", "C", "C", "C", "C", "C", "C", "C", "C", "C", "C", "C", "C", "C", "C", "C", "C", "C", "C", "C", "C", "C", "C", "C", "C", "C", "C", "C", "C", "C", "C", "C", "C", "C", "C", "C", "C", "C", "C", "C", "C", "C", "C", "C", "C", "C", "C", "C", "C", "C", "C", "C", "C", "C", "C", "C", "C", "C", "C", "C", "C", "C", "C", "C", "C", "C", "C", "C", "C", "C", "C", "C", "C", "C", "C", "C", "C", "C", "C", "C", "C", "C", "C", "C", "C", "C", "C", "C", "C", "C", "C", "C", "C", "C", "C", "C", "C", "C", "C", "C", "C", "C", "C", "C", "C", "C", "C", "N", "N", "N", "N", "N", "N", "N", "N", "N", "N", "N", "N", "La", "La", "La", "La", "Ge", "Ge", "Ge", "Ge", "La", "La", "La", "La", "Ge", "Ge", "Ge", "Ge", "La", "La", "La", "La"], "cartesian_positions_angstrom": [[-1.804, 4.902, -14.968], [-1.564, 0.346, -14.9], [-6.148, 1.164, -14.235], [-6.068, 3.655, -14.129], [-3.796, 6.472, -12.663], [-1.053, 2.654, -12.593], [-7.388, 5.86, -12.622], [-1.632, 4.774, -10.837], [-5.382, 6.835, -10.778], [-2.581, 3.733, -10.7], [-7.261, 3.327, -10.699], [-3.466, 1.083, -10.731], [-1.083, 0.932, -10.629], [-2.636, 7.214, -10.627], [-5.002, 3.558, -10.63], [-3.868, 4.47, -10.635], [-6.293, 4.315, -10.638], [-6.296, 0.765, -10.63], [-7.566, 0.051, -10.543], [-1.36, 5.407, -9.524], [-2.469, 2.764, -9.462], [-3.69, 1.836, -9.494], [-1.188, 1.815, -9.456], [-5.142, 6.18, -9.484], [-7.446, 2.636, -9.458], [-4.988, 2.652, -9.457], [-0.046, 6.215, -9.424], [-3.842, 5.362, -9.438], [-6.229, 1.702, -9.426], [-2.588, 6.311, -9.418], [-6.347, 5.259, -9.414], [-1.265, 4.464, -8.233], [-5.041, 7.107, -8.204], [-7.54, 3.546, -8.195], [-2.502, 3.587, -8.186], [-1.252, 0.906, -8.18], [-3.772, 0.914, -8.21], [-2.536, 0.035, -8.169], [-3.786, 4.46, -8.179], [-7.559, 7.102, -8.157], [-5.031, 3.542, -8.174], [-6.272, 0.861, -8.17], [-6.309, 4.427, -8.161], [-1.259, 5.342, -6.943], [-2.515, 2.674, -6.93], [-3.78, 1.785, -6.933], [-1.256, 1.782, -6.921], [-7.554, 2.664, -6.929], [-2.517, 6.241, -6.923], [-3.772, 5.343, -6.923], [-5.026, 6.223, -6.932], [-7.558, 6.224, -6.909], [-6.293, 5.336, -6.914], [-6.289, 1.769, -6.92], [-5.033, 2.667, -6.916], [-1.257, 4.452, -5.673], [-3.774, 0.892, -5.668], [-2.516, 3.564, -5.672], [-1.26, 0.89, -5.663], [-2.517, 0.002, -5.664], [-3.774, 4.453, -5.666], [-7.552, 3.558, -5.67], [-5.032, 0.002, -5.673], [-6.294, 4.452, -5.658], [-7.552, 0.001, -5.661], [-5.035, 3.562, -5.663], [-6.292, 0.891, -5.66], [-2.519, 6.232, -4.406], [-2.516, 2.675, -4.41], [-1.261, 1.78, -4.406], [-7.552, 6.234, -4.405], [-1.258, 5.344, -4.408], [-3.774, 1.784, -4.407], [-5.034, 6.233, -4.409], [-0.002, 2.671, -4.407], [-3.777, 5.34, -4.407], [-5.034, 2.672, -4.406], [-6.293, 1.782, -4.403], [-6.294, 5.343, -4.402], [0.0, 0.0, -3.147], [-1.259, 4.451, -3.147], [0.0, 3.561, -3.147], [-1.259, 0.89, -3.147], [-5.036, 0.0, -3.147], [-6.294, 4.451, -3.147], [-5.036, 3.561, -3.147], [-6.294, 0.89, -3.147], [-2.518, 0.0, -3.147], [-3.777, 4.451, -3.147], [-2.518, 3.561, -3.147], [-3.777, 0.89, -3.147], [-6.294, 1.78, -1.888], [0.0, 6.231, -1.888], [-6.294, 5.341, -1.888], [0.0, 2.67, -1.888], [-3.777, 1.78, -1.888], [-5.036, 6.231, -1.888], [-3.777, 5.341, -1.888], [-5.036, 2.67, -1.888], [-1.259, 1.78, -1.888], [-2.518, 6.231, -1.888], [-1.259, 5.341, -1.888], [-2.518, 2.67, -1.888], [-5.036, 3.561, -0.629], [-6.294, 0.89, -0.629], [-5.036, 0.0, -0.629], [-6.294, 4.451, -0.629], [-2.518, 3.561, -0.629], [-3.777, 0.89, -0.629], [-2.518, 0.0, -0.629], [-3.777, 4.451, -0.629], [0.0, 3.561, -0.629], [-1.259, 0.89, -0.629], [0.0, 0.0, -0.629], [-1.259, 4.451, -0.629], [-3.777, 5.341, 0.629], [-5.036, 2.67, 0.629], [-3.777, 1.78, 0.629], [-5.036, 6.231, 0.629], [-1.259, 5.341, 0.629], [-2.518, 2.67, 0.629], [-1.259, 1.78, 0.629], [-2.518, 6.231, 0.629], [-6.294, 5.341, 0.629], [-7.553, 2.67, 0.629], [-6.294, 1.78, 0.629], [-7.553, 6.231, 0.629], [-2.518, 0.0, 1.888], [-3.777, 4.451, 1.888], [-2.518, 3.561, 1.888], [-3.777, 0.89, 1.888], [0.0, 0.0, 1.888], [-1.259, 4.451, 1.888], [0.0, 3.561, 1.888], [-1.259, 0.89, 1.888], [-5.036, 0.0, 1.888], [-6.294, 4.451, 1.888], [-5.036, 3.561, 1.888], [-6.294, 0.89, 1.888], [-1.259, 1.78, 3.147], [-2.518, 6.231, 3.147], [-1.259, 5.341, 3.147], [-2.518, 2.67, 3.147], [-6.294, 1.78, 3.147], [-7.553, 6.231, 3.147], [-6.294, 5.341, 3.147], [-7.553, 2.67, 3.147], [-3.777, 1.78, 3.147], [-5.036, 6.231, 3.147], [-3.777, 5.341, 3.147], [-5.036, 2.67, 3.147], [-2.519, 0.002, 4.405], [-2.517, 3.561, 4.404], [-7.552, 3.562, 4.406], [-5.034, 3.561, 4.405], [-5.036, -0.001, 4.405], [-1.259, 0.891, 4.404], [-0.001, 0.0, 4.407], [-1.259, 4.452, 4.407], [-6.294, 4.451, 4.405], [-3.779, 0.891, 4.408], [-3.775, 4.451, 4.408], [-6.295, 0.89, 4.406], [-2.516, 6.234, 5.665], [-5.036, 2.671, 5.664], [-3.774, 5.342, 5.669], [-2.517, 2.67, 5.66], [-1.259, 5.341, 5.666], [-6.293, 1.779, 5.665], [-6.294, 5.342, 5.662], [-1.258, 1.782, 5.661], [0.002, 2.671, 5.666], [-7.554, 6.231, 5.668], [-3.777, 1.781, 5.669], [-5.034, 6.229, 5.661], [-6.294, 0.887, 6.921], [-1.259, 4.449, 6.925], [-5.036, 3.561, 6.923], [-6.299, 4.457, 6.917], [-1.254, 0.896, 6.915], [-3.774, 4.443, 6.928], [-2.522, 3.554, 6.916], [-2.516, 0.001, 6.925], [-5.03, 7.113, 6.917], [-3.779, 0.881, 6.929], [-7.55, 3.567, 6.929], [-0.003, 0.006, 6.929], [-6.272, 1.783, 8.171], [-1.283, 5.346, 8.177], [-1.235, 1.802, 8.16], [-2.542, 2.652, 8.163], [-5.058, 2.665, 8.175], [-5.011, 6.21, 8.166], [-6.318, 5.36, 8.167], [-2.495, 6.228, 8.179], [-3.778, 5.318, 8.2], [-7.552, 6.252, 8.204], [-3.774, 1.758, 8.2], [-0.001, 2.692, 8.201], [-6.161, 0.897, 9.414], [-2.376, 7.116, 9.423], [-1.398, 4.462, 9.426], [-1.168, 0.963, 9.413], [-5.172, 3.55, 9.42], [-4.94, 7.052, 9.423], [-2.615, 3.499, 9.414], [-6.386, 4.52, 9.425], [-7.45, 0.069, 9.489], [-3.883, 4.383, 9.491], [-0.106, 3.635, 9.489], [-3.671, 0.82, 9.493], [-5.955, 1.635, 10.633], [-1.256, 1.923, 10.6], [-2.146, 6.396, 10.65], [-5.39, 2.808, 10.644], [-1.597, 5.193, 10.657], [-2.544, 2.548, 10.606], [-5.008, 6.102, 10.622], [-6.305, 5.47, 10.621], [-4.076, 5.088, 10.756], [-0.317, 2.928, 10.753], [-7.233, 6.484, 10.76], [-3.475, 1.536, 10.757], [-7.333, 1.146, 12.475], [-4.015, 3.278, 12.558], [-3.435, 6.782, 12.56], [-0.267, 4.702, 12.557], [-5.699, 5.899, 14.455], [-5.237, 1.245, 14.646], [-1.927, 2.475, 14.981], [-2.383, 4.948, 15.123], [-0.237, 7.227, 16.092], [-5.168, 3.616, 16.532], [-3.908, 7.103, 17.044], [-1.447, 3.643, 17.837], [-6.53, 5.773, 18.612], [-6.486, 1.467, 18.644], [-3.967, 2.196, 19.318], [-3.94, 4.996, 19.353], [-1.523, 7.222, 20.053], [-6.596, 3.623, 20.922], [-5.306, 7.124, 21.288], [-2.823, 3.617, 21.942]]}}], "notes_on_the_results": {"notes": ["the search could add or remove atoms at the chemical potentials given, as if from a reservoir, and the interface energy includes what that gained; had the two crystals been their only source, with pure elements left over, the same cells would give 4.77 J/m², or less if those elements reacted in turn"]}, "run_times": ["structure search with the learned potential PET-MAD (243 atoms): 1,396 s on 16 vCPUs (AMD EPYC).", "r²SCAN relaxation in our DFT code (243 atoms): 641 s on 16 vCPUs (Intel Xeon).", "r²SCAN single point in our DFT code (243 atoms): 1,736 s on 16 vCPUs (Intel Xeon)."]}